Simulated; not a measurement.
{"formula": "MgPt5Zn2", "space_group": "I4/mmm", "property": "plasma frequency and Fermi velocity", "method": {"name": "r²SCAN", "program": "The DFT code and BoltzTraP2 26.3.1", "known_error": "In our tests on 28 metals, its plasma frequencies missed the measured ones by 13% in the median and were mostly too high, most of all in the magnets Fe and FeSn, at 1.7 and 2.6 times the measured."}, "notes": ["BoltzTraP2 interpolated the bands from 1066 irreducible k-points. The sums over the Fermi surface are at 300 K, without spin–orbit coupling. The plasma frequency is Drude's, unscreened. All electrons are taken to have one mean free path λ, which isn't calculated. Correlations that make electrons heavier are left out."], "structure": {"cell": {"a": 4.03, "c": 14.505}, "sites": [["Mg", "2a", 0, 0, 0], ["Pt", "2b", 0, 0, 0.5], ["Pt", "8g", 0, 0.5, 0.1335], ["Zn", "4e", 0, 0, 0.2491]], "relaxed_in": "r²SCAN", "starting_structure": "a calculated one from the Alexandria database"}, "values": {"plasma_frequency_eV": 3.51, "rms_fermi_velocity_1e5_m_per_s": 3.91, "resistivity_times_mean_free_path_1e-16_ohm_m2": 18.9, "lowest_plasma_frequency_eV": 3.13, "highest_plasma_frequency_eV": 3.69, "resistivity_times_mean_free_path_along_best_axis_1e-16_ohm_m2": 16.3, "resistivity_times_mean_free_path_along_worst_axis_1e-16_ohm_m2": 27.8}, "ground_state": {"method": "r²SCAN", "program": "dft", "energy_above_hull_meV_per_atom": 24, "magnetic_order": "none"}, "notes_on_the_results": {"notes": ["The plasma frequency is 3.69 eV in the ab plane and 3.13 along c, with a root mean square of 3.51. On their own k-mesh, these sums have 0.46 states per eV and atom at the Fermi level.", "The resistivity times λ is 16.3 × 10⁻¹⁶ Ω m² in the ab plane and 27.8 along c, with a harmonic mean of 18.9."]}, "run_times": {"this_property": ["r²SCAN single point with band energies, 2 runs (8 atoms, 400 k-points): 16 s (bands at 87 k-points) and 20 s (bands at 161 k-points) on 4 vCPUs (AMD EPYC).", "r²SCAN single point with band energies, 5 runs (8 atoms, 400 k-points): from 12 s (bands at 320 k-points) to 21 s (bands at 1,066 k-points) on 16 vCPUs (AMD EPYC), summing to 76 s.", "BoltzTraP2, band interpolation and Boltzmann transport, 4 runs (8 atoms, 5 bands): from 9 s (87 irreducible k-points) to 14 s (1,066 irreducible k-points) on 4 vCPUs (AMD EPYC), summing to 43 s.", "Together these used 26 vCPU-minutes."]}}